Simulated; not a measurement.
{"formula": "ZrPd4Au7", "space_group": "P-1", "property": "electric field gradients and quadrupole couplings", "method": {"name": "r²SCAN", "program": "our DFT code", "known_error": "These runs use's own PAW data, which differ from the ground state's."}, "notes": ["The gradients are for atoms at rest. Vzz is the tensor's principal value of largest size. A coupling is the size of eQVzz/h, for the isotope's tabulated quadrupole moment Q (Stone, IAEA, INDC(NDS)-0833, 2021). A site's number counts its element's sites in the structure's order.", "Spin–orbit coupling is left out, which can move the gradients at and beside Au. In our tests it moved some heavy elements' by next to nothing, and Bi's in Bi₂Se₃ by over half."], "caution": "Some of these results are doubtful; see the notes after them.", "values": {"sites": {"Zr": {"Vzz_1e21_V_per_m2": 3.33, "asymmetry": 0.35, "isotope": "91Zr", "quadrupole_coupling_size_MHz": 14.2, "highest_NQR_line_MHz": 4.16}, "Pd1": {"Vzz_1e21_V_per_m2": 6.64, "asymmetry": 0.14, "isotope": "105Pd", "quadrupole_coupling_size_MHz": 106, "highest_NQR_line_MHz": 31.6}, "Pd2": {"Vzz_1e21_V_per_m2": 6.34, "asymmetry": 0.22, "isotope": "105Pd", "quadrupole_coupling_size_MHz": 101, "highest_NQR_line_MHz": 30.1}, "Au1": {"Vzz_1e21_V_per_m2": 19.0, "asymmetry": 0.48, "Vzz_axis": "towards a neighbouring Zr", "isotope": "197Au", "quadrupole_coupling_size_MHz": 251, "highest_NQR_line_MHz": 130}, "Au2": {"Vzz_1e21_V_per_m2": 12.9, "asymmetry": 0.1, "Vzz_axis": "along its bonds to Au and Zr", "isotope": "197Au", "quadrupole_coupling_size_MHz": 171, "highest_NQR_line_MHz": 85.5}, "Au3": {"Vzz_1e21_V_per_m2": 10.6, "asymmetry": 0.27, "Vzz_axis": "along its bonds to Au and Zr", "isotope": "197Au", "quadrupole_coupling_size_MHz": 141, "highest_NQR_line_MHz": 71.1}, "Au4": {"Vzz_1e21_V_per_m2": 7.12, "asymmetry": 0.3, "Vzz_axis": "along its bonds to Pd and Zr", "isotope": "197Au", "quadrupole_coupling_size_MHz": 94.2, "highest_NQR_line_MHz": 47.8}}}, "structure": {"cell": {"a": 5.79, "b": 6.376, "c": 6.464, "alpha": 95.61, "beta": 116.51, "gamma": 103.4}, "sites": [["Zr", "1a", 0, 0, 0], ["Pd", "2i", 0.2468, 0.3289, 0.8389], ["Pd", "2i", 0.4898, 0.3225, 0.3289], ["Au", "1d", 0.5, 0, 0], ["Au", "2i", 0.0017, 0.338, 0.335], ["Au", "2i", 0.2456, 0.9984, 0.4968], ["Au", "2i", 0.2597, 0.6628, 0.1695]], "relaxed_in": "r²SCAN", "starting_structure": "a calculated one from the Alexandria database"}, "ground_state": {"method": "r²SCAN", "program": "our DFT code", "energy_above_hull_meV_per_atom": 45, "magnetic_order": "none"}, "notes_on_the_results": {"notes": ["By Löwdin's projections in our DFT code, Au1's d orbitals hold 9.68 electrons, and dxy + dx²−y² − (dxz + dyz)/2 − dz² is +0.08, with z along the axis of Vzz; Au2's d orbitals hold 9.71 electrons, and dxy + dx²−y² − (dxz + dyz)/2 − dz² is +0.05, with z along the axis of Vzz; Au3's d orbitals hold 9.72 electrons, and dxy + dx²−y² − (dxz + dyz)/2 − dz² is +0.06, with z along the axis of Vzz. These counts move charge from anions to cations, so they compare only between sites with like neighbours, and to about 0.03 electron. A positive imbalance makes Vzz more positive, but uneven p orbitals, which aren't counted, often outweigh it.", "The gradient at Pd1 and Pd2 is what is left of large parts that cancel. In our repeats of gradients over 0.3 × 10²¹ V/m² that passed our other checks, our DFT code's and VASP's sizes differed by over a quarter at 3 of 36 sites of Pd.", "The gradient at Au1, Au2, Au3 and Au4 is less sure than the known error says. Those of linear gold(I) were 11 to 38% too small, and those of square-planar gold(III) up to 1.9 mm/s off, most of all where the measured one is near zero.", "At Zr, Pd1 and Pd2, a coarser mesh of k-points may change the gradient by up to a quarter, or by 0.04 × 10²¹ V/m² where it is small."]}, "run_times": {"this_property": ["Our DFT code, r²SCAN single point with electric field gradients (12 atoms, 990 k-points): 2.2 min on 16 vCPUs (Intel Xeon).", "Our DFT code, r²SCAN single point with electric field gradients on a coarser k-mesh as a check (12 atoms, 504 k-points): 33 s on 16 vCPUs (Intel Xeon).", "Our DFT code, r²SCAN single point (12 atoms, 504 k-points): 42 s on 16 vCPUs (AMD EPYC).", "Together these used 56 vCPU-minutes."]}}